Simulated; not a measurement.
{"formula": "Ca5Cu2", "space_group": "C2/c", "property": "orbital make-up of the electronic states", "method": {"name": "r²SCAN, with Löwdin's projections of the states", "program": "our DFT code", "known_error": "In our tests on 61 crystals, our DFT code and VASP agreed within 0.05 eV on a centre and 1 point on a share nine times in ten, but another choice of orbitals often changes a share by 10 to 60% of itself, and typically moves a centre by 0.1 eV, or by 0.3 for an early metal's d and 0.7 for a metal's p."}, "notes": ["Our DFT code projects the states on free atoms' orbitals, made orthogonal by Löwdin's method, and our own script averages over energy, so counts and shares are approximate.", "A shell's centre is the mean energy of the middle 80% of its filled states, over all its element's atoms, and its marks are the means around their 10% and 90% points. Its count includes its share of the bonds, so a formally empty shell has one too.", "Energies are from the Fermi level, and states are counted down to −12 eV. A shell may have gaps between its marks, so its centre is a mean and needn't be a level. Weight in a distant band can pull a mark far out, and the centre too.", "Densities of states are of both spins, and are converged to about 5%, except beside narrow peaks and in dips. Those at the Fermi level are averaged over about 0.1 eV, so beside a steep edge they take in its tail.", "The empty d shell of Ca is projected on for the shares, and not for the counts.", "The d shell of Ca is wide enough to take in part of the neighbours' states, so its weight at the Fermi level can be too high."], "caution": "Some of these results are doubtful; see the notes after them.", "values": {"filled_shells": {"Cu 3d": {"electrons_per_atom": 9.9, "centre_eV": -2.96, "lower_mark_eV": -3.1, "upper_mark_eV": -2.9}}, "states_at_the_fermi_level_per_eV_per_atom": 0.82, "mean_states_per_eV_per_atom_in_ranges_from_the_fermi_level": {"−1.5 to 0 eV": 0.51, "−0.3 to 0 eV": 0.69, "0 to 0.3 eV": 0.93, "0 to 1.5 eV": 1.05}, "shares_at_the_fermi_level_percent": {"Ca 3d": 56, "Cu 3d": 2, "the rest": 42}, "states_at_the_fermi_level_per_eV_per_atom_of_its_element": {"Ca 3d": 0.65, "Cu 3d": 0.045}}, "structure": {"cell": {"a": 16.933, "b": 6.84, "c": 7.601, "beta": 97.57}, "sites": [["Ca", "4e", 0, 0.0741, 0.25], ["Ca", "8f", 0.0926, 0.3987, 0.9189], ["Ca", "8f", 0.2161, 0.0802, 0.3146], ["Cu", "8f", 0.1108, 0.2055, 0.5807]], "relaxed_in": "r²SCAN", "starting_structure": "a calculated one, made by putting other elements into a structure from the Materials Project or the Crystallography Open Database and relaxing it with the learned potential PET-OMat"}, "ground_state": {"method": "r²SCAN", "program": "our DFT code", "energy_above_hull_meV_per_atom": 33, "magnetic_order": "none"}, "notes_on_the_results": {"notes": ["Within 1.5 eV of the Fermi level the density of states, per eV and atom and averaged over about 0.1 eV, is highest (1.25) at +1.30 eV. Within 1.5 eV of the Fermi level it is lowest (0.37) at −1.35 eV.", "The rest of the states lies in shells that aren't named, such as most elements' outer s, or in no orbital, as between the atoms. At the Fermi level it is so large that the named shells are a poor description. Most metals' empty p shells aren't projected on, so their neighbours' counts and shares take in part of that weight."]}, "run_times": {"this_property": ["Our DFT code, r²SCAN single point with density of states, 2 runs (14 atoms, 180 k-points, 1,089-point k-mesh for the density of states): 72 s to 1.7 min each on 16 vCPUs (AMD EPYC).", "Of these, the runs added for the analysis of the shells (methods run: r²SCAN) used 19 vCPU-minutes.", "Of these, the runs added for the analysis of the Fermi level (methods run: r²SCAN) used 27 vCPU-minutes.", "A calculation may also rest on runs that weren't added for it."]}}